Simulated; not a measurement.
{"formula": "LaPtAl2", "space_group": "Cmcm", "property": "orbital make-up of the electronic states", "method": {"name": "r²SCAN, with Löwdin's projections of the states", "program": "our DFT code", "known_error": "In our tests on 61 crystals, our DFT code and VASP agreed within 0.05 eV on a centre and 1 point on a share nine times in ten, but another choice of orbitals often changes a share by 10 to 60% of itself, and typically moves a centre by 0.1 eV, or by 0.3 for an early metal's d and 0.7 for a metal's p."}, "notes": ["Our DFT code projects the states on free atoms' orbitals, made orthogonal by Löwdin's method, and our own script averages over energy, so counts and shares are approximate.", "A shell's centre is the mean energy of the middle 80% of its filled states, over all its element's atoms, and its marks are the means around their 10% and 90% points. Its count includes its share of the bonds, so a formally empty shell has one too.", "Energies are from the Fermi level, and states are counted down to −12 eV, or −17 for La 5d and Al 3p. A shell may have gaps between its marks, so its centre is a mean and needn't be a level. Weight in a distant band can pull a mark far out, and the centre too.", "Densities of states are of both spins, and are converged to about 5%, except beside narrow peaks and in dips. Those at the Fermi level are averaged over about 0.1 eV, so beside a steep edge they take in its tail.", "The rest of the states lies in shells that aren't named, such as most elements' outer s, or in no orbital, as between the atoms. Most metals' empty p shells aren't projected on, so their neighbours' counts and shares take in part of that weight.", "The d shell of La is wide enough to take in part of the neighbours' states, so its weight in the filled states and at the Fermi level can be too high.", "The f shell of La is empty in the free atom, so its count is mixed in from other states, and its weight in the filled states and at the Fermi level depends much on the projection.", "These states are calculated without spin–orbit coupling, which would split Pt 5d."], "values": {"filled_shells": {"La 5d": {"electrons_per_atom": 2.2, "centre_eV": -2.11, "lower_mark_eV": -5.8, "upper_mark_eV": -0.3}, "La 4f": {"electrons_per_atom": 0.2, "centre_eV": -1.78, "lower_mark_eV": -4.7, "upper_mark_eV": -0.2}, "Pt 5d": {"electrons_per_atom": 9.0, "centre_eV": -4.08, "lower_mark_eV": -5.5, "upper_mark_eV": -2.5}, "Al 3p": {"electrons_per_atom": 2.1, "centre_eV": -2.87, "lower_mark_eV": -6.7, "upper_mark_eV": -0.4}}, "states_at_the_fermi_level_per_eV_per_atom": 0.41, "mean_states_per_eV_per_atom_in_ranges_from_the_fermi_level": {"−1.5 to 0 eV": 0.56, "−0.3 to 0 eV": 0.5, "0 to 0.3 eV": 0.37, "0 to 1.5 eV": 0.51}, "shares_at_the_fermi_level_percent": {"La 5d": 41, "Al 3p": 37, "Pt 5d": 8, "La 4f": 4, "the rest": 10}, "states_at_the_fermi_level_per_eV_per_atom_of_its_element": {"La 5d": 0.66, "La 4f": 0.061, "Pt 5d": 0.14, "Al 3p": 0.3}}, "structure": {"cell": {"a": 4.233, "b": 11.389, "c": 7.098}, "sites": [["La", "4c", 0, 0.0565, 0.25], ["Pt", "4c", 0, 0.7822, 0.25], ["Al", "8f", 0, 0.3305, 0.0583]], "relaxed_in": "r²SCAN", "starting_structure": "a calculated one from the Alexandria database"}, "ground_state": {"method": "r²SCAN", "program": "our DFT code", "energy_above_hull_meV_per_atom": 0, "magnetic_order": "none"}, "notes_on_the_results": {"notes": ["Within 1.5 eV of the Fermi level the density of states, per eV and atom and averaged over about 0.1 eV, is highest (0.99) at +1.35 eV. Within 1.5 eV of the Fermi level it is lowest (0.22) at +0.50 eV."]}, "run_times": {"this_property": ["Our DFT code, r²SCAN single point with density of states (8 atoms, 405 k-points, 2,890-point k-mesh for the density of states): 25 s on 16 vCPUs (AMD EPYC)."]}}